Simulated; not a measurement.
{"series": "Core levels of the products of the adsorption of the hydrides of group 15 on bare W(110)", "what_changes": "the element", "about": "These values are gathered from the members' own records, and the series may have further members that aren't given here. A pair of members is compared in the methods that have both. The methods disagree on it if two put it in opposite orders, each by more than any stated margin, and it's otherwise too close to tell if one is within that margin. Signs are counted likewise. A percentage is null where the mean size is within the margin. Agreement between methods doesn't show that they're right.", "quantities": [{"quantity": "shift of the named atom's line from the free molecule's, in eV", "methods_and_checks": ["Plane-wave PAW DFT in VASP 6.6.1, as the difference of total energies with and without a core hole, corrected on a surface for the hole's periodic images. Each functional takes the same structure, which r²SCAN+rVV10 in our DFT code relaxed, mostly from a learned potential's proposal. Each element's binding energies are tied to one measured line, so the functionals' agreement on their size shows little, and it's their changes between members that test them. The runs have a frozen core, and on our test molecules r²SCAN's 2p shifts of Al, Si, P and S were on average 6 to 7% larger than all-electron PySCF's, by up to 0.6 eV, and some metals' were off by as large a share or more. A small shift whose initial- and final-state parts nearly cancel can be off by a larger one. A member with unlike atoms of an element gives the sort that its note names. Unless the quantity names an element, that atom can be of another element from one member to the next, as the one that binds comes first. Outside metals each face has its own zero, its vacuum level, so a change of binding energy between faces includes that of their potentials, and spectra wouldn't show it as it stands. Members can differ in their site and coverage, and their own records have the known errors."], "members": [{"member": "PH3", "note": "2p3/2 of P in HP, bonded to H, and to 4 W of the surface; counted from free PH3's P bonded to 3 H; its sort is unchecked against measurements", "r²SCAN": -2.92, "RPBE": -3.09, "PBEsol": -2.78}, {"member": "AsH3", "note": "3d5/2 of As, bonded to 4 W of the surface; counted from free AsH3's As bonded to 3 H; its sort is unchecked against measurements", "r²SCAN": -3.84, "RPBE": -3.89, "PBEsol": -3.59}], "agreement": {"margin": 0.1, "all methods": {"on_each_member's_sign": {"agree": 2, "disagree": 0}, "on_each_pair's_order": {"agree": 1, "disagree": 0}}, "RPBE against r²SCAN": {"on_each_member's_sign": {"agree": 2, "disagree": 0}, "on_each_pair's_order": {"agree": 1, "disagree": 0}, "mean_difference": -0.11, "mean_absolute_difference_as_percent_of_the_mean_size": 3.3, "mean_absolute_difference_in_changes_between_members_as_percent_of_their_mean_size": 13.0}, "PBEsol against r²SCAN": {"on_each_member's_sign": {"agree": 2, "disagree": 0}, "on_each_pair's_order": {"agree": 1, "disagree": 0}, "mean_difference": 0.195, "mean_absolute_difference_as_percent_of_the_mean_size": 5.8, "mean_absolute_difference_in_changes_between_members_as_percent_of_their_mean_size": 12.0}}}, {"quantity": "shift from the substrate's own line, of a surface atom that the species has changed, in eV", "methods_and_checks": ["Plane-wave PAW DFT in VASP 6.6.1, as the difference of total energies with and without a core hole, corrected on a surface for the hole's periodic images. Each functional takes the same structure, which r²SCAN+rVV10 in our DFT code relaxed, mostly from a learned potential's proposal. Each element's binding energies are tied to one measured line, so the functionals' agreement on their size shows little, and it's their changes between members that test them. The runs have a frozen core, and on our test molecules r²SCAN's 2p shifts of Al, Si, P and S were on average 6 to 7% larger than all-electron PySCF's, by up to 0.6 eV, and some metals' were off by as large a share or more. A small shift whose initial- and final-state parts nearly cancel can be off by a larger one. A member with unlike atoms of an element gives the sort that its note names. Unless the quantity names an element, that atom can be of another element from one member to the next, as the one that binds comes first. Outside metals each face has its own zero, its vacuum level, so a change of binding energy between faces includes that of their potentials, and spectra wouldn't show it as it stands. Members can differ in their site and coverage, and their own records have the known errors."], "members": [{"member": "PH3", "note": "4f7/2 of surface W bonded to 10 W, and to P of the species; its sort is unchecked against measurements", "r²SCAN": -0.25, "RPBE": -0.25, "PBEsol": -0.24}, {"member": "AsH3", "note": "4f7/2 of surface W bonded to H and 10 W, and to As of the species; its sort is unchecked against measurements", "r²SCAN": -0.08, "RPBE": -0.1, "PBEsol": -0.11}], "agreement": {"margin": 0.1, "all methods": {"on_each_member's_sign": {"agree": 1, "disagree": 0, "too_close_to_tell": 1}, "on_each_pair's_order": {"agree": 1, "disagree": 0}}, "RPBE against r²SCAN": {"on_each_member's_sign": {"agree": 1, "disagree": 0, "too_close_to_tell": 1}, "on_each_pair's_order": {"agree": 1, "disagree": 0}, "mean_difference": -0.01, "mean_absolute_difference_as_percent_of_the_mean_size": 6.1, "mean_absolute_difference_in_changes_between_members_as_percent_of_their_mean_size": 11.8}, "PBEsol against r²SCAN": {"on_each_member's_sign": {"agree": 1, "disagree": 0, "too_close_to_tell": 1}, "on_each_pair's_order": {"agree": 1, "disagree": 0}, "mean_difference": -0.01, "mean_absolute_difference_as_percent_of_the_mean_size": 12.1, "mean_absolute_difference_in_changes_between_members_as_percent_of_their_mean_size": 23.5}}}]}